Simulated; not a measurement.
{"formula": "LaPt2Ga3", "space_group": "Cmcm", "property": "orbital make-up of the electronic states", "method": {"name": "r²SCAN, with Löwdin's projections of the states", "program": "our DFT code", "known_error": "In our tests on 61 crystals, our DFT code and VASP agreed within 0.05 eV on a centre and 1 point on a share nine times in ten, but another choice of orbitals often changes a share by 10 to 60% of itself, and typically moves a centre by 0.1 eV, or by 0.3 for an early metal's d and 0.7 for a metal's p."}, "notes": ["Our DFT code projects the states on free atoms' orbitals, made orthogonal by Löwdin's method, and our own script averages over energy, so counts and shares are approximate.", "A shell's centre is the mean energy of the middle 80% of its filled states, over all its element's atoms, and its marks are the means around their 10% and 90% points. Its count includes its share of the bonds, so a formally empty shell has one too.", "Energies are from the Fermi level, and states are counted down to −12 eV, or −17 for La 5d, Ga 4s and Ga 4p. A shell may have gaps between its marks, so its centre is a mean and needn't be a level. Weight in a distant band can pull a mark far out, and the centre too.", "Densities of states are of both spins, and are converged to about 5%, except beside narrow peaks and in dips. Those at the Fermi level are averaged over about 0.1 eV, so beside a steep edge they take in its tail.", "The rest of the states lies in shells that aren't named, such as most elements' outer s, or in no orbital, as between the atoms. Most metals' empty p shells aren't projected on, so their neighbours' counts and shares take in part of that weight.", "The d shell of La is wide enough to take in part of the neighbours' states, so its weight in the filled states and at the Fermi level can be too high.", "The f shell of La is empty in the free atom, so its count is mixed in from other states, and its weight in the filled states and at the Fermi level depends much on the projection.", "These states are calculated without spin–orbit coupling, which would split Pt 5d."], "structure": {"cell": {"a": 9.968, "b": 8.18, "c": 5.523}, "sites": [["La", "4c", 0, 0.1642, 0.25], ["Pt", "8e", 0.2845, 0, 0], ["Ga", "4c", 0, 0.5569, 0.25], ["Ga", "8g", 0.1726, 0.7826, 0.25]], "relaxed_in": "r²SCAN", "starting_structure": "a guess, made by putting other elements into a known structure and scaling its cell"}, "values": {"filled_shells": {"La 5d": {"electrons_per_atom": 2.1, "centre_eV": -2.73, "lower_mark_eV": -7.5, "upper_mark_eV": -0.4}, "La 4f": {"electrons_per_atom": 0.2, "centre_eV": -1.89, "lower_mark_eV": -5.4, "upper_mark_eV": -0.2}, "Pt 5d": {"electrons_per_atom": 8.9, "centre_eV": -4.1, "lower_mark_eV": -6.2, "upper_mark_eV": -2.2}, "Ga 4s": {"electrons_per_atom": 1.1, "centre_eV": -7.41, "lower_mark_eV": -10.1, "upper_mark_eV": -2.4}, "Ga 4p": {"electrons_per_atom": 2.2, "centre_eV": -3.93, "lower_mark_eV": -8.2, "upper_mark_eV": -0.8}}, "states_at_the_fermi_level_per_eV_per_atom": 0.35, "mean_states_per_eV_per_atom_in_ranges_from_the_fermi_level": {"−1.5 to 0 eV": 0.37, "−0.3 to 0 eV": 0.31, "0 to 0.3 eV": 0.4, "0 to 1.5 eV": 0.54}, "shares_at_the_fermi_level_percent": {"Ga 4p": 33, "La 5d": 32, "Pt 5d": 22, "La 4f": 4, "Ga 4s": 3, "the rest": 6}, "states_at_the_fermi_level_per_eV_per_atom_of_its_element": {"La 5d": 0.67, "La 4f": 0.083, "Pt 5d": 0.23, "Ga 4s": 0.024, "Ga 4p": 0.23}}, "ground_state": {"method": "r²SCAN", "program": "our DFT code", "energy_above_hull_meV_per_atom": 115, "magnetic_order": "none"}, "notes_on_the_results": {"notes": ["Within 1.5 eV of the Fermi level the density of states, per eV and atom and averaged over about 0.1 eV, is highest (1.10) at the upper end of that range. Within 1.5 eV of the Fermi level it is lowest (0.29) at −0.15 eV.", "The remaining notes are on the crystal's structure and ground state.", "Another structure of this formula, one from Alexandria in space group C2/m, lies 77 meV per atom below the crystal."]}, "run_times": {"this_property": ["Our DFT code, r²SCAN single point with density of states (12 atoms, 252 k-points, 1,452-point k-mesh for the density of states): 28 s on 16 vCPUs (AMD EPYC)."]}}